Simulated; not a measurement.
{"formula": "CsErZnTe3", "space_group": "Cmcm", "property": "electric field gradients and quadrupole couplings", "method": {"name": "r²SCAN+rVV10", "program": "our DFT code", "known_error": "In our tests on 74 crystals, 83 quadrupole couplings of various elements lay typically 10% from the measured ones, and within 25% four times in five, though small ones can be far off."}, "notes": ["The gradients are for atoms at rest. Vzz is the tensor's principal value of largest size. A coupling is the size of eQVzz/h, for the isotope's tabulated quadrupole moment Q (Stone, IAEA, INDC(NDS)-0833, 2021). A site's number counts its element's sites in the structure's order.", "Spin–orbit coupling is left out, which can move the gradients at and beside Te. In our tests it moved some heavy elements' by next to nothing, and Bi's in Bi₂Se₃ by over half.", "Any hyperfine field from the 4f moments of Er is left out.", "The remaining notes are on the crystal's structure and ground state.", "Er is calculated as trivalent, with its 4f electrons held in the core, so their moment and levels are left out. Its PAW file is pslibrary's, regenerated with an added f projector that was set by agreement with VASP.", "The gap in r²SCAN+rVV10 is typically 20 to 30% too narrow, by our tests.", "With spin–orbit coupling a gap in r²SCAN+rVV10 is usually too narrow, so it needn't be nearer the real one than the gap without.", "The ground state's values with spin–orbit coupling are our DFT code's without it, plus the changes that VASP finds in r²SCAN, since our DFT code can't add it with our PAW files that hold 4f electrons in the core."], "caution": "The crystal's structure or ground state is in some doubt; see the notes after the results.", "values": {"sites": {"Cs": {"Vzz_1e21_V_per_m2": 3.95, "asymmetry": 0.35, "isotope": "133Cs", "quadrupole_coupling_size_MHz": 0.328, "highest_NQR_line_MHz": 0.069}, "Er": {"Vzz_1e21_V_per_m2": null}, "Zn": {"Vzz_1e21_V_per_m2": -2.62, "asymmetry": 0.57, "Vzz_axis": "along c", "isotope": "67Zn", "quadrupole_coupling_size_MHz": 7.74, "highest_NQR_line_MHz": 2.2}, "Te1": {"Vzz_1e21_V_per_m2": 15.4, "asymmetry": 0.59}, "Te2": {"Vzz_1e21_V_per_m2": 22.5, "asymmetry": 0.02}}}, "structure": {"cell": {"a": 4.353, "b": 16.746, "c": 11.537}, "sites": [["Cs", "4c", 0, 0.2552, 0.25], ["Er", "4a", 0, 0, 0], ["Zn", "4c", 0, 0.5402, 0.25], ["Te", "4c", 0, 0.942, 0.25], ["Te", "8f", 0, 0.3779, 0.5555]], "relaxed_in": "r²SCAN+rVV10", "starting_structure": "a measured one from the Crystallography Open Database"}, "ground_state": {"method": "r²SCAN+rVV10", "program": "our DFT code", "energy_above_hull_meV_per_atom": 0, "magnetic_order_without_4f_moments": "none"}, "notes_on_the_results": {"notes": ["In 10²¹ V/m², Vzz comes out as +6.14 (asymmetry 0.29) at Er. That isn't given as a value, since the 4f electrons are frozen as a round shell, which leaves out their own gradient.", "The remaining notes are on the crystal's structure and ground state.", "The ground state's band edges weren't searched for again with spin–orbit coupling, so its gap with that may be too wide."]}, "run_times": {"this_property": ["Our DFT code, r²SCAN+rVV10 single point with electric field gradients (12 atoms, 120 k-points): 32 s on 4 vCPUs (AMD EPYC)."]}}